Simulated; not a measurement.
{"material": "amorphous Be₀.₈Ta₀.₂O₁.₁₁N₀.₁₂ on Ge", "family": "amorphous insulators on silicon, germanium and other cubic channels", "design": {"channel": "Ge", "host": "Be", "guest": "Ta", "share": 0.2, "nitrogen": 0.1}, "what": "one periodic stack of amorphous Be₀.₈Ta₀.₂O₁.₁₁N₀.₁₂ and Ge(001), with two interfaces", "formula": "Be60Ta15Ge88N11O97", "method": "A stack is periodic, with two abrupt interfaces on Ge(001), and has no native oxide, interlayer, hydrogen or fixed charge. The insulator has just enough extra anions to take the electrons of the faces' cut bonds. The insulator was melted and quenched between the faces by the learned potential PET-MAD, with every mass set to 25 u, under restraints that keep the channel whole, its back bonds free of anions, the anions apart and the film unpolarised. Then r²SCAN relaxed it for up to about eight steps at one k-point, with the channel's inner planes held, and lined up the two sides by the potentials at their atoms. The insulator's edges are medians over 6 cells of the glass alone, which PET-MAD quenched and r²SCAN relaxed. They are from PBE0 with 1/ε∞ of exact exchange, in one snapshot of PET-MAD's zero-point and 300 K vibrations. The channel's edges are HSE06's at r²SCAN's lattice, with the valence edge raised as spin–orbit coupling raises r²SCAN's. The code is our DFT code, but for the channel's lattice and spin–orbit shift and the glass's ε∞, which are VASP's.", "check_against_measurements": {"summary": "This method failed its check, against internal photoemission from one group on 12 channels and photoemission from seven groups on silicon. Between channels, a change in the insulator's conduction edge over the channel's valence edge was 0.68 eV off (root mean square), where 0.5 was allowed and predicting no change gives 0.70. A change of insulator was 0.69 eV off for electrons, against 0.64, and 0.87 for holes, against 0.92. Without silica, both were about twice as far off as predicting no change. Against internal photoemission, the conduction edges of insulators other than silica lay 0.5 eV too low on silicon, on average, and 0.5 eV too high on germanium. Barriers for holes were 0.7 eV too high on average, and Al₂O₃'s and HfO₂'s on silicon 0.9 to 2.3 eV too high. Nine of the alloy channels weren't compared, SiGe among them. The channel's gap, which the barrier for electrons subtracts, is unchecked, as are the density, the permittivity and the bonds.", "properties": {}}, "caveats": ["The potential feels no long-range field, and it sets where the ions near the interface end up, and so the interface's dipole. Melting eight pairs again in r²SCAN moved their mean barriers by up to 0.7 eV, and the standard errors leave that out.", "A stack has a gap if r²SCAN gives it over 0.3 eV at its one k-point. The others are averaged in, and the mean is unsound if they are the majority.", "By our own rule, a cell is partly crystallised if its cations' strongest Bragg peak is over half a perfect crystal's. Glassy ones have 0.15 to 0.4 of it, and some lie between.", "The hybrid's gaps of these glasses can miss those of real films by about 2 eV either way. Silica's is 9.9 eV against a measured 8.9 (Afanas'ev and Stesmans, 2000)."], "this_stack": {"electron_barrier_ev": 2.162, "hole_barrier_ev": 3.183, "r2scan_gap_at_one_k_point_ev": 0.589}, "mean_of_all_stacks": {"electron_barrier_ev": 2.541, "hole_barrier_ev": 2.804, "percent_with_a_gap": 90.0}, "partly_crystallised": false, "strongest_bragg_peak_of_the_cations": 0.155, "mean_atom_of_the_channel_faces": {"bonds_to_insulator_anions": 2.0, "bonds_to_insulator_cations": 0.062, "bonds_along_the_face": 0.0, "share_with_under_four_bonds": 0.0}, "largest_force_left_ev_angstrom": 0.058, "quench_ps": 14.4, "structure_from_learned_potential": {"lattice_angstrom": [[11.361, 0.0, 0.0], [0.0, 11.361, 0.0], [0.0, 0.0, 31.783]], "sites_fractional": [["Ge", 0.9936, 0.0101, 0.4398], ["Ge", 0.2703, 0.2747, 0.4446], ["Ge", 0.0533, 0.5307, 0.4424], ["Ge", 0.2472, 0.7479, 0.4358], ["Ge", 0.4695, 0.9385, 0.4513], ["Ge", 0.7826, 0.3243, 0.4692], ["Ge", 0.475, 0.4836, 0.4432], ["Ge", 0.7798, 0.7867, 0.4445], ["Ge", 0.1372, 0.379, 0.3967], ["Ge", 0.3822, 0.114, 0.4094], ["Ge", 0.1232, 0.8812, 0.3971], ["Ge", 0.3813, 0.6268, 0.3962], ["Ge", 0.6289, 0.3647, 0.4091], ["Ge", 0.869, 0.1644, 0.4088], ["Ge", 0.6282, 0.8799, 0.4007], ["Ge", 0.8829, 0.6263, 0.4059], ["Ge", 0.0021, 0.2542, 0.3575], ["Ge", 0.255, 0.0067, 0.3582], ["Ge", 0.9974, 0.7492, 0.3566], ["Ge", 0.256, 0.5048, 0.3537], ["Ge", 0.5024, 0.2439, 0.3613], ["Ge", 0.7556, 0.0164, 0.3603], ["Ge", 0.5083, 0.7538, 0.3557], ["Ge", 0.7497, 0.4984, 0.3618], ["Ge", 0.125, 0.125, 0.3128], ["Ge", 0.375, 0.375, 0.3128], ["Ge", 0.125, 0.625, 0.3128], ["Ge", 0.375, 0.875, 0.3128], ["Ge", 0.625, 0.125, 0.3128], ["Ge", 0.875, 0.375, 0.3128], ["Ge", 0.625, 0.625, 0.3128], ["Ge", 0.875, 0.875, 0.3128], ["Ge", 0.0, 0.0, 0.2681], ["Ge", 0.25, 0.25, 0.2681], ["Ge", 0.0, 0.5, 0.2681], ["Ge", 0.25, 0.75, 0.2681], ["Ge", 0.5, 0.0, 0.2681], ["Ge", 0.75, 0.25, 0.2681], ["Ge", 0.5, 0.5, 0.2681], ["Ge", 0.75, 0.75, 0.2681], ["Ge", 0.125, 0.375, 0.2234], ["Ge", 0.375, 0.125, 0.2234], ["Ge", 0.125, 0.875, 0.2234], ["Ge", 0.375, 0.625, 0.2234], ["Ge", 0.625, 0.375, 0.2234], ["Ge", 0.875, 0.125, 0.2234], ["Ge", 0.625, 0.875, 0.2234], ["Ge", 0.875, 0.625, 0.2234], ["Ge", 0.0, 0.25, 0.1787], ["Ge", 0.25, 0.0, 0.1787], ["Ge", 0.0, 0.75, 0.1787], ["Ge", 0.25, 0.5, 0.1787], ["Ge", 0.5, 0.25, 0.1787], ["Ge", 0.75, 0.0, 0.1787], ["Ge", 0.5, 0.75, 0.1787], ["Ge", 0.75, 0.5, 0.1787], ["Ge", 0.125, 0.125, 0.134], ["Ge", 0.375, 0.375, 0.134], ["Ge", 0.125, 0.625, 0.134], ["Ge", 0.375, 0.875, 0.134], ["Ge", 0.625, 0.125, 0.134], ["Ge", 0.875, 0.375, 0.134], ["Ge", 0.625, 0.625, 0.134], ["Ge", 0.875, 0.875, 0.134], ["Ge", 0.0011, 0.0001, 0.0903], ["Ge", 0.2479, 0.2487, 0.0896], ["Ge", 0.9998, 0.502, 0.0918], ["Ge", 0.2517, 0.7497, 0.0875], ["Ge", 0.4995, 0.9969, 0.0876], ["Ge", 0.7573, 0.2426, 0.089], ["Ge", 0.5128, 0.4876, 0.0903], ["Ge", 0.7481, 0.7447, 0.0871], ["Ge", 0.1115, 0.3692, 0.049], ["Ge", 0.373, 0.1281, 0.0444], ["Ge", 0.1225, 0.8854, 0.0431], ["Ge", 0.3676, 0.5948, 0.0503], ["Ge", 0.6494, 0.3729, 0.0431], ["Ge", 0.8727, 0.1102, 0.0444], ["Ge", 0.6015, 0.8496, 0.0422], ["Ge", 0.8886, 0.6236, 0.0442], ["Ge", 0.9925, 0.2499, 0.0029], ["Ge", 0.256, 0.0096, 0.9904], ["Ge", 0.9929, 0.766, 0.9976], ["Ge", 0.2193, 0.4975, 0.0019], ["Ge", 0.4964, 0.2676, 0.0051], ["Ge", 0.7566, 0.9558, 0.0065], ["Ge", 0.4982, 0.6794, 0.9983], ["Ge", 0.7979, 0.4792, 0.9965], ["O", 0.8744, 0.6479, 0.6412], ["O", 0.9917, 0.0894, 0.6618], ["O", 0.7662, 0.96, 0.5308], ["O", 0.5315, 0.9298, 0.5025], ["O", 0.9107, 0.6428, 0.7865], ["O", 0.09, 0.0404, 0.9055], ["O", 0.4126, 0.5384, 0.5673], ["O", 0.1557, 0.6424, 0.9923], ["Be", 0.3407, 0.2536, 0.6828], ["O", 0.7419, 0.4885, 0.7671], ["O", 0.6288, 0.488, 0.5502], ["N", 0.7963, 0.4843, 0.4734], ["O", 0.0936, 0.2857, 0.8958], ["Be", 0.8251, 0.2737, 0.9282], ["Be", 0.4771, 0.8534, 0.5391], ["O", 0.6701, 0.5242, 0.898], ["Ta", 0.7798, 0.043, 0.909], ["O", 0.5304, 0.5077, 0.7239], ["O", 0.9061, 0.1587, 0.9227], ["N", 0.706, 0.7475, 0.4929], ["O", 0.4395, 0.5604, 0.8798], ["O", 0.203, 0.7675, 0.6987], ["O", 0.2083, 0.2021, 0.6953], ["Be", 0.8618, 0.8428, 0.6834], ["Be", 0.3462, 0.6797, 0.6444], ["O", 0.4485, 0.4068, 0.9827], ["O", 0.5104, 0.3518, 0.901], ["O", 0.6976, 0.0056, 0.9586], ["O", 0.6783, 0.0244, 0.864], ["Be", 0.9747, 0.826, 0.9056], ["N", 0.1035, 0.4867, 0.8307], ["Be", 0.1243, 0.1352, 0.5204], ["Be", 0.1218, 0.2114, 0.582], ["N", 0.1615, 0.6369, 0.4628], ["Be", 0.9745, 0.7318, 0.6327], ["Be", 0.2421, 0.4366, 0.7244], ["Be", 0.0891, 0.3321, 0.5092], ["Be", 0.913, 0.7569, 0.7571], ["Be", 0.4062, 0.5071, 0.6942], ["Be", 0.1544, 0.5701, 0.5069], ["O", 0.9189, 0.5602, 0.8699], ["O", 0.3203, 0.2657, 0.9142], ["Be", 0.5557, 0.0637, 0.8528], ["Be", 0.1256, 0.3061, 0.6699], ["O", 0.9673, 0.973, 0.5843], ["O", 0.1404, 0.4251, 0.6928], ["O", 0.1057, 0.2093, 0.966], ["Be", 0.2465, 0.9949, 0.7999], ["O", 0.8759, 0.25, 0.6064], ["Be", 0.481, 0.0881, 0.6803], ["O", 0.1109, 0.2578, 0.6252], ["O", 0.6423, 0.7331, 0.9151], ["Ta", 0.8057, 0.3544, 0.6531], ["Be", 0.5484, 0.2936, 0.6466], ["Be", 0.5127, 0.3454, 0.8053], ["O", 0.8816, 0.9088, 0.4586], ["Ta", 0.214, 0.9714, 0.8809], ["O", 0.3899, 0.2678, 0.8259], ["O", 0.5563, 0.9787, 0.6527], ["O", 0.673, 0.2702, 0.666], ["N", 0.3189, 0.8927, 0.7686], ["O", 0.7415, 0.1655, 0.7768], ["Be", 0.6748, 0.5025, 0.8083], ["N", 0.6037, 0.8638, 0.7471], ["O", 0.3541, 0.952, 0.6032], ["Be", 0.9786, 0.2199, 0.6395], ["Be", 0.6387, 0.4819, 0.5998], ["Ta", 0.5642, 0.672, 0.8694], ["N", 0.97, 0.2903, 0.8151], ["O", 0.1357, 0.952, 0.8251], ["Be", 0.4724, 0.3816, 0.7407], ["O", 0.6531, 0.6286, 0.8237], ["O", 0.3061, 0.0362, 0.9353], ["O", 0.2474, 0.8122, 0.8965], ["O", 0.1582, 0.9805, 0.6385], ["Ta", 0.9249, 0.9388, 0.5299], ["O", 0.3789, 0.7714, 0.5498], ["O", 0.541, 0.2843, 0.7619], ["O", 0.2054, 0.3427, 0.7688], ["O", 0.1761, 0.2395, 0.4887], ["O", 0.8547, 0.3763, 0.8968], ["Be", 0.0386, 0.9666, 0.7475], ["Be", 0.4353, 0.5646, 0.7612], ["O", 0.8321, 0.62, 0.5566], ["N", 0.2272, 0.4505, 0.9457], ["O", 0.1423, 0.9777, 0.7153], ["Be", 0.0144, 0.4071, 0.7094], ["O", 0.8757, 0.9131, 0.9082], ["O", 0.5303, 0.5552, 0.4889], ["O", 0.4884, 0.1412, 0.8861], ["O", 0.0675, 0.461, 0.4961], ["Ta", 0.6581, 0.9537, 0.7022], ["N", 0.4499, 0.7789, 0.6444], ["Ta", 0.4838, 0.8715, 0.788], ["Be", 0.0717, 0.3963, 0.7872], ["Be", 0.9466, 0.6915, 0.5552], ["O", 0.5007, 0.1779, 0.9602], ["O", 0.9777, 0.0962, 0.7469], ["O", 0.5881, 0.0997, 0.7169], ["O", 0.3045, 0.8515, 0.9839], ["Be", 0.1576, 0.6713, 0.5856], ["O", 0.3121, 0.052, 0.8435], ["Be", 0.433, 0.4918, 0.6125], ["O", 0.6254, 0.6016, 0.9843], ["O", 0.7289, 0.8354, 0.6593], ["N", 0.3893, 0.6412, 0.9537], ["Be", 0.2209, 0.216, 0.7459], ["Be", 0.3323, 0.6443, 0.5562], ["Ta", 0.2463, 0.7334, 0.9506], ["O", 0.9851, 0.4516, 0.7531], ["O", 0.8173, 0.2627, 0.5178], ["O", 0.3683, 0.3838, 0.4664], ["O", 0.4286, 0.6982, 0.7739], ["O", 0.4464, 0.2088, 0.6593], ["Be", 0.572, 0.2202, 0.9188], ["O", 0.5949, 0.8384, 0.5659], ["Be", 0.8971, 0.2618, 0.5575], ["O", 0.2547, 0.7217, 0.6125], ["O", 0.4994, 0.0418, 0.8067], ["O", 0.9905, 0.8498, 0.659], ["Ta", 0.6016, 0.7851, 0.6224], ["Be", 0.3165, 0.3625, 0.7996], ["O", 0.9804, 0.8669, 0.7726], ["O", 0.9158, 0.0241, 0.8307], ["Ta", 0.893, 0.1487, 0.7954], ["Be", 0.3944, 0.1441, 0.9278], ["Be", 0.8144, 0.509, 0.9022], ["Be", 0.6721, 0.4984, 0.726], ["Be", 0.1372, 0.0761, 0.6767], ["Be", 0.0432, 0.1633, 0.9214], ["Be", 0.1943, 0.3077, 0.9304], ["O", 0.8588, 0.7321, 0.7147], ["O", 0.187, 0.1035, 0.5639], ["N", 0.9472, 0.308, 0.6823], ["O", 0.3751, 0.5493, 0.6507], ["Be", 0.2371, 0.0164, 0.5988], ["O", 0.7043, 0.2153, 0.9195], ["O", 0.5031, 0.8138, 0.8442], ["Be", 0.8278, 0.6269, 0.6848], ["Be", 0.3819, 0.13, 0.809], ["O", 0.8633, 0.8524, 0.9915], ["Be", 0.0018, 0.907, 0.8223], ["Ta", 0.3927, 0.4647, 0.9305], ["O", 0.0529, 0.7767, 0.9439], ["Ta", 0.7195, 0.5842, 0.5114], ["O", 0.1527, 0.6963, 0.7912], ["O", 0.2034, 0.6044, 0.5477], ["O", 0.0367, 0.2557, 0.5451], ["Be", 0.3434, 0.8176, 0.595], ["Be", 0.4148, 0.2601, 0.8758], ["O", 0.0089, 0.7898, 0.8584], ["Be", 0.0155, 0.9734, 0.6305], ["O", 0.3712, 0.0046, 0.6908], ["Ta", 0.9972, 0.3838, 0.8634], ["Be", 0.6633, 0.8737, 0.5214], ["Ta", 0.2643, 0.7297, 0.7512], ["O", 0.6172, 0.3968, 0.8306], ["Be", 0.415, 0.9291, 0.6494], ["Be", 0.6863, 0.6188, 0.94], ["O", 0.8267, 0.9787, 0.7048], ["Be", 0.6087, 0.4187, 0.8772], ["O", 0.8779, 0.3408, 0.9776], ["O", 0.3636, 0.3696, 0.7079], ["O", 0.5367, 0.4072, 0.6207], ["O", 0.0356, 0.042, 0.4963], ["Be", 0.8727, 0.5176, 0.7652], ["Be", 0.504, 0.5132, 0.5348], ["Be", 0.6218, 0.1825, 0.7538], ["O", 0.2801, 0.1109, 0.7685], ["O", 0.8187, 0.5632, 0.9494], ["O", 0.3456, 0.8462, 0.4631], ["O", 0.7753, 0.4566, 0.6079], ["O", 0.3099, 0.5654, 0.7313], ["Be", 0.7978, 0.5934, 0.6055], ["O", 0.9652, 0.7845, 0.5219], ["O", 0.4171, 0.4465, 0.787], ["Be", 0.1361, 0.8754, 0.6769], ["O", 0.7666, 0.5031, 0.6902], ["Be", 0.917, 0.0808, 0.7016], ["Be", 0.2904, 0.9954, 0.7295], ["O", 0.0319, 0.7002, 0.5917], ["O", 0.651, 0.63, 0.6139], ["Ta", 0.0228, 0.6379, 0.8299]]}, "structure_after_r2scan": {"lattice_angstrom": [[11.361, 0.0, 0.0], [0.0, 11.361, 0.0], [0.0, 0.0, 31.783]], "sites_fractional": [["Ge", 0.9899, 0.0075, 0.4384], ["Ge", 0.2657, 0.2757, 0.4443], ["Ge", 0.0508, 0.5323, 0.4412], ["Ge", 0.2421, 0.7492, 0.4348], ["Ge", 0.4664, 0.9377, 0.4497], ["Ge", 0.7753, 0.3254, 0.4674], ["Ge", 0.4687, 0.4843, 0.4419], ["Ge", 0.7758, 0.7854, 0.4439], ["Ge", 0.1343, 0.3799, 0.3965], ["Ge", 0.3784, 0.1146, 0.4101], ["Ge", 0.1191, 0.8812, 0.3961], ["Ge", 0.3771, 0.6294, 0.3962], ["Ge", 0.6232, 0.3677, 0.4086], ["Ge", 0.8726, 0.1673, 0.4091], ["Ge", 0.6268, 0.8795, 0.4001], ["Ge", 0.8789, 0.624, 0.4071], ["Ge", 0.0026, 0.254, 0.3563], ["Ge", 0.2538, 0.006, 0.3576], ["Ge", 0.9939, 0.7464, 0.3564], ["Ge", 0.2555, 0.5044, 0.3533], ["Ge", 0.5002, 0.243, 0.3609], ["Ge", 0.7552, 0.0174, 0.3603], ["Ge", 0.507, 0.7529, 0.3551], ["Ge", 0.7492, 0.498, 0.3611], ["Ge", 0.125, 0.125, 0.3128], ["Ge", 0.375, 0.375, 0.3128], ["Ge", 0.125, 0.625, 0.3128], ["Ge", 0.375, 0.875, 0.3128], ["Ge", 0.625, 0.125, 0.3128], ["Ge", 0.875, 0.375, 0.3128], ["Ge", 0.625, 0.625, 0.3128], ["Ge", 0.875, 0.875, 0.3128], ["Ge", 0.0, 0.0, 0.2681], ["Ge", 0.25, 0.25, 0.2681], ["Ge", 0.0, 0.5, 0.2681], ["Ge", 0.25, 0.75, 0.2681], ["Ge", 0.5, 0.0, 0.2681], ["Ge", 0.75, 0.25, 0.2681], ["Ge", 0.5, 0.5, 0.2681], ["Ge", 0.75, 0.75, 0.2681], ["Ge", 0.125, 0.375, 0.2234], ["Ge", 0.375, 0.125, 0.2234], ["Ge", 0.125, 0.875, 0.2234], ["Ge", 0.375, 0.625, 0.2234], ["Ge", 0.625, 0.375, 0.2234], ["Ge", 0.875, 0.125, 0.2234], ["Ge", 0.625, 0.875, 0.2234], ["Ge", 0.875, 0.625, 0.2234], ["Ge", 0.0, 0.25, 0.1787], ["Ge", 0.25, 0.0, 0.1787], ["Ge", 0.0, 0.75, 0.1787], ["Ge", 0.25, 0.5, 0.1787], ["Ge", 0.5, 0.25, 0.1787], ["Ge", 0.75, 0.0, 0.1787], ["Ge", 0.5, 0.75, 0.1787], ["Ge", 0.75, 0.5, 0.1787], ["Ge", 0.125, 0.125, 0.134], ["Ge", 0.375, 0.375, 0.134], ["Ge", 0.125, 0.625, 0.134], ["Ge", 0.375, 0.875, 0.134], ["Ge", 0.625, 0.125, 0.134], ["Ge", 0.875, 0.375, 0.134], ["Ge", 0.625, 0.625, 0.134], ["Ge", 0.875, 0.875, 0.134], ["Ge", 0.999, 0.0025, 0.09], ["Ge", 0.2456, 0.2498, 0.0898], ["Ge", 0.9973, 0.5044, 0.092], ["Ge", 0.2496, 0.7529, 0.0875], ["Ge", 0.4991, 0.996, 0.0875], ["Ge", 0.7549, 0.2451, 0.0889], ["Ge", 0.5095, 0.4906, 0.0899], ["Ge", 0.7453, 0.7463, 0.0871], ["Ge", 0.1084, 0.3712, 0.0491], ["Ge", 0.3716, 0.1296, 0.0445], ["Ge", 0.1211, 0.8883, 0.0427], ["Ge", 0.3623, 0.5977, 0.0501], ["Ge", 0.6457, 0.376, 0.0424], ["Ge", 0.8693, 0.1124, 0.0435], ["Ge", 0.5984, 0.8492, 0.0408], ["Ge", 0.8851, 0.6259, 0.0438], ["Ge", 0.9858, 0.255, 0.0029], ["Ge", 0.2587, 0.0078, 0.9919], ["Ge", 0.9896, 0.7708, 0.9984], ["Ge", 0.2133, 0.5012, 0.0025], ["Ge", 0.4934, 0.2686, 0.0055], ["Ge", 0.7536, 0.9572, 0.0068], ["Ge", 0.4918, 0.6765, 0.9975], ["Ge", 0.7922, 0.4832, 0.9965], ["O", 0.8619, 0.6522, 0.6401], ["O", 0.9796, 0.0908, 0.6614], ["O", 0.7602, 0.9591, 0.5293], ["O", 0.527, 0.9284, 0.5013], ["O", 0.8998, 0.6458, 0.7864], ["O", 0.0806, 0.0407, 0.9064], ["O", 0.4054, 0.5388, 0.5658], ["O", 0.1521, 0.6469, 0.9931], ["Be", 0.3294, 0.2545, 0.682], ["O", 0.7307, 0.4922, 0.7669], ["O", 0.6224, 0.4877, 0.5495], ["N", 0.7915, 0.4869, 0.4714], ["O", 0.0868, 0.2856, 0.8945], ["Be", 0.8172, 0.2744, 0.928], ["Be", 0.4716, 0.8522, 0.5374], ["O", 0.6617, 0.5241, 0.897], ["Ta", 0.7721, 0.0437, 0.9087], ["O", 0.5199, 0.509, 0.7228], ["O", 0.8981, 0.16, 0.9224], ["N", 0.7014, 0.7471, 0.4923], ["O", 0.4271, 0.5569, 0.8798], ["O", 0.1931, 0.7709, 0.6983], ["O", 0.1968, 0.2033, 0.695], ["Be", 0.8516, 0.8442, 0.6832], ["Be", 0.3363, 0.6819, 0.6431], ["O", 0.4381, 0.4059, 0.9828], ["O", 0.5034, 0.3506, 0.9006], ["O", 0.6932, 0.0089, 0.959], ["O", 0.6671, 0.0245, 0.8645], ["Be", 0.9666, 0.8268, 0.906], ["N", 0.093, 0.4886, 0.8301], ["Be", 0.1223, 0.1317, 0.5186], ["Be", 0.1105, 0.2133, 0.5808], ["N", 0.1573, 0.6383, 0.4623], ["Be", 0.9647, 0.7334, 0.6319], ["Be", 0.2317, 0.4381, 0.7233], ["Be", 0.0815, 0.332, 0.5082], ["Be", 0.9018, 0.7594, 0.7571], ["Be", 0.3964, 0.5087, 0.6928], ["Be", 0.1491, 0.5707, 0.5062], ["O", 0.9076, 0.5618, 0.8689], ["O", 0.3124, 0.2738, 0.914], ["Be", 0.5441, 0.0622, 0.853], ["Be", 0.1118, 0.3074, 0.6693], ["O", 0.9598, 0.9738, 0.5831], ["O", 0.1295, 0.4265, 0.692], ["O", 0.0971, 0.2156, 0.965], ["Be", 0.2364, 0.9973, 0.7996], ["O", 0.8644, 0.2515, 0.6056], ["Be", 0.4713, 0.0885, 0.6798], ["O", 0.0995, 0.2575, 0.6246], ["O", 0.6273, 0.7311, 0.9159], ["Ta", 0.7944, 0.355, 0.6523], ["Be", 0.5382, 0.2938, 0.646], ["Be", 0.502, 0.3473, 0.8045], ["O", 0.8765, 0.9092, 0.4577], ["Ta", 0.2027, 0.9727, 0.8804], ["O", 0.3803, 0.2699, 0.8256], ["O", 0.5471, 0.9796, 0.6523], ["O", 0.6623, 0.2708, 0.6663], ["N", 0.3078, 0.8946, 0.7684], ["O", 0.7306, 0.1671, 0.7758], ["Be", 0.6626, 0.5056, 0.8079], ["N", 0.5925, 0.864, 0.7472], ["O", 0.3438, 0.954, 0.6027], ["Be", 0.9672, 0.2205, 0.6386], ["Be", 0.6296, 0.4831, 0.599], ["Ta", 0.5494, 0.6711, 0.8698], ["N", 0.9603, 0.293, 0.8139], ["O", 0.1245, 0.9556, 0.8247], ["Be", 0.4616, 0.3835, 0.7397], ["O", 0.6363, 0.6304, 0.8233], ["O", 0.2959, 0.0419, 0.9367], ["O", 0.2403, 0.8157, 0.8968], ["O", 0.1475, 0.9836, 0.6382], ["Ta", 0.9187, 0.9392, 0.5285], ["O", 0.3716, 0.7726, 0.5489], ["O", 0.5303, 0.2863, 0.761], ["O", 0.1946, 0.3445, 0.7681], ["O", 0.1706, 0.2393, 0.4885], ["O", 0.8467, 0.3771, 0.8966], ["Be", 0.0275, 0.9694, 0.7475], ["Be", 0.4239, 0.5665, 0.7601], ["O", 0.8226, 0.6207, 0.5559], ["N", 0.2155, 0.451, 0.9468], ["O", 0.1307, 0.9797, 0.7152], ["Be", 0.003, 0.4104, 0.7086], ["O", 0.8663, 0.9127, 0.9079], ["O", 0.5252, 0.5556, 0.488], ["O", 0.4771, 0.1415, 0.8862], ["O", 0.0639, 0.4613, 0.495], ["Ta", 0.6473, 0.9541, 0.7022], ["N", 0.4407, 0.78, 0.6433], ["Ta", 0.4726, 0.8708, 0.7883], ["Be", 0.0611, 0.3998, 0.7864], ["Be", 0.9374, 0.691, 0.5546], ["O", 0.4924, 0.181, 0.9598], ["O", 0.9676, 0.0992, 0.7466], ["O", 0.5755, 0.0996, 0.7169], ["O", 0.3085, 0.853, 0.9832], ["Be", 0.1492, 0.6739, 0.5849], ["O", 0.3014, 0.0546, 0.8437], ["Be", 0.4246, 0.4931, 0.6112], ["O", 0.6165, 0.5955, 0.9836], ["O", 0.7176, 0.8348, 0.6599], ["N", 0.3799, 0.6385, 0.9533], ["Be", 0.2081, 0.2169, 0.7458], ["Be", 0.3263, 0.6448, 0.5542], ["Ta", 0.2421, 0.7365, 0.9511], ["O", 0.9742, 0.4556, 0.7523], ["O", 0.8065, 0.2658, 0.5167], ["O", 0.3626, 0.3855, 0.4659], ["O", 0.4175, 0.7002, 0.773], ["O", 0.436, 0.2094, 0.6587], ["Be", 0.5638, 0.2208, 0.9183], ["O", 0.5882, 0.8378, 0.5649], ["Be", 0.8872, 0.2646, 0.5564], ["O", 0.2438, 0.7272, 0.6122], ["O", 0.4883, 0.0422, 0.807], ["O", 0.9798, 0.8515, 0.6582], ["Ta", 0.5927, 0.7865, 0.6217], ["Be", 0.3051, 0.3649, 0.7991], ["O", 0.9685, 0.87, 0.7726], ["O", 0.9049, 0.0276, 0.8306], ["Ta", 0.8816, 0.1508, 0.7947], ["Be", 0.3856, 0.1471, 0.9283], ["Be", 0.8064, 0.5097, 0.9017], ["Be", 0.6617, 0.5007, 0.7253], ["Be", 0.1255, 0.0785, 0.6764], ["Be", 0.0348, 0.165, 0.9212], ["Be", 0.1816, 0.3099, 0.9313], ["O", 0.8502, 0.7331, 0.7144], ["O", 0.1782, 0.1055, 0.5633], ["N", 0.9369, 0.3106, 0.6813], ["O", 0.3659, 0.5512, 0.6491], ["Be", 0.2271, 0.0187, 0.5986], ["O", 0.6959, 0.2175, 0.9185], ["O", 0.4882, 0.8139, 0.8449], ["Be", 0.8162, 0.6298, 0.6839], ["Be", 0.3719, 0.1315, 0.8089], ["O", 0.8589, 0.8535, 0.9907], ["Be", 0.9908, 0.9098, 0.8223], ["Ta", 0.3814, 0.4583, 0.9304], ["O", 0.0464, 0.7776, 0.9438], ["Ta", 0.7114, 0.5833, 0.5095], ["O", 0.141, 0.6983, 0.7906], ["O", 0.1965, 0.6074, 0.5472], ["O", 0.0261, 0.2597, 0.5445], ["Be", 0.3343, 0.8201, 0.5937], ["Be", 0.407, 0.2614, 0.8752], ["O", 0.0007, 0.7929, 0.8585], ["Be", 0.0049, 0.9752, 0.6297], ["O", 0.3606, 0.0052, 0.69], ["Ta", 0.9885, 0.3841, 0.8627], ["Be", 0.6573, 0.8721, 0.5202], ["Ta", 0.2532, 0.7312, 0.7506], ["O", 0.6067, 0.3978, 0.8299], ["Be", 0.4053, 0.9308, 0.6485], ["Be", 0.6763, 0.6167, 0.9392], ["O", 0.8166, 0.9797, 0.705], ["Be", 0.6006, 0.4183, 0.8767], ["O", 0.8686, 0.3425, 0.9774], ["O", 0.353, 0.3711, 0.7067], ["O", 0.5275, 0.4073, 0.6198], ["O", 0.0339, 0.0394, 0.4949], ["Be", 0.8619, 0.5217, 0.7647], ["Be", 0.4985, 0.5123, 0.5337], ["Be", 0.611, 0.1843, 0.7529], ["O", 0.2692, 0.113, 0.7685], ["O", 0.8101, 0.5645, 0.9486], ["O", 0.3406, 0.8491, 0.4616], ["O", 0.7661, 0.4594, 0.6076], ["O", 0.2996, 0.567, 0.7301], ["Be", 0.788, 0.5957, 0.6041], ["O", 0.9568, 0.7846, 0.5216], ["O", 0.4061, 0.4483, 0.786], ["Be", 0.1249, 0.8774, 0.6766], ["O", 0.7561, 0.5055, 0.6895], ["Be", 0.9053, 0.083, 0.7013], ["Be", 0.2797, 0.9949, 0.7287], ["O", 0.0225, 0.6989, 0.5913], ["O", 0.6384, 0.6308, 0.6132], ["Ta", 0.0117, 0.6406, 0.8297]]}, "definitions": "The barrier for holes is the channel's valence edge less the insulator's, and that for electrons is the insulator's conduction edge less the channel's. By our own rule, the glass's valence edge passes over one filled level for every 20 anions, which in oxides usually puts it 0.2 to 0.7 eV under the highest, and with nitrogen can put it further. Its conduction edge passes over up to as many empty levels that are spread over fewer than ten atoms.", "run_times": ["r²SCAN and HSE06 on the channel's crystal in our DFT code (8 atoms): 44 s on 16 vCPUs (Intel Xeon).", "melt, quench and vibrations of the glass with PET-MAD, 6 runs (134 atoms): 3,016 to 3,770 s each on 4 vCPUs (AMD EPYC).", "r²SCAN relaxation of the glass in our DFT code, 6 runs (134 atoms): 160 to 392 s each on 16 vCPUs (AMD EPYC, Intel Xeon).", "levels of the glass in our DFT code, once with HSE06 and twice with dielectric-dependent PBE0, 6 runs (134 atoms): 211 to 524 s each on 16 vCPUs (AMD EPYC, Intel Xeon).", "melt and quench of the insulator on the channel with PET-MAD, 10 runs (271 atoms): 754 to 2,541 s each on 16 vCPUs (AMD EPYC, Intel Xeon).", "r²SCAN relaxation of the stack in our DFT code, 10 runs (271 atoms): 244 to 403 s each on 16 vCPUs (AMD EPYC, Intel Xeon)."]}